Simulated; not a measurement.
{"formula": "TiSnO4", "space_group": "Cmmm", "property": "relaxed structure and formation energy", "method": {"name": "r²SCAN", "program": "dft", "known_error": "On oxides and halides in our tests, it missed measured formation enthalpies by 0.07 eV per atom and volumes by 1% on average. Its competing phases and elements may have used one too. Put on one zero, their energies agreed within 0.13 meV per atom in nine of ten, but about one magnetic run in fifty ended in another state."}, "notes": ["A learned potential took the relaxation's first steps, and DFT finished it. No distortion of lower symmetry was looked for, except any that an order of spins or orbitals brings, so the crystal may be unstable against one.", "The values with spin–orbit coupling rest on a further run, with no atom moved. All the others leave it out.", "The hull is built from a list of measured and predicted phases of these elements, in the same method. Most of those were relaxed by a learned potential and then loosely by DFT, which in a few left the potential's cell as it was.", "In our tests the cohesive energies of 22 transition metals missed by 0.4 eV per atom on average, and a compound carries its elements' errors in proportion.", "A label such as O1 counts that element's sites, in the structure's order.", "The formation energy is relative to ω-Ti (lower in r²SCAN than its usual form), grey Sn and O₂ molecules.", "The relaxed crystal is itself among the listed phases, one from the Materials Project.", "The gap in r²SCAN is typically 20 to 30% too narrow, by our tests."], "structure": {"cell": {"a": 6.619, "b": 6.643, "c": 3.071}, "sites": [["Ti", "2a", 0, 0, 0], ["Sn", "2c", 0.5, 0, 0.5], ["O", "4g", 0.2969, 0, 0], ["O", "4j", 0, 0.1871, 0.5]], "relaxed_in": "r²SCAN", "before_relaxation": {"source": "a calculated one from the Materials Project", "space_group": "Cmmm", "cell": {"a": 6.702, "b": 6.725, "c": 3.102}, "sites": [["Ti", "2a", 0, 0, 0], ["Sn", "2c", 0.5, 0, 0.5], ["O", "4g", 0.2966, 0, 0], ["O", "4j", 0, 0.186, 0.5]]}}, "values": {"formation_energy_eV_per_atom": -2.573, "energy_above_hull_meV_per_atom": 25, "cohesive_energy_eV_per_atom": 5.79, "band_gap_eV": 2.21, "gap_is_direct": true, "least_direct_gap_eV": 2.21, "density_g_per_cm3": 5.67, "volume_Å3_per_atom": 11.25, "magnetic_order": "none", "formation_energy_with_spin_orbit_eV_per_atom": -2.569, "band_gap_with_spin_orbit_eV": 2.21, "least_direct_gap_with_spin_orbit_eV": 2.21, "dimensions_of_bonding": 3, "is_polar": false, "nearest_neighbours_Å": {"Ti–O": 1.96, "Sn–O": 2.04}, "neighbours": {"Ti": "6 O (2 at 1.96 and 4 at 1.98 Å) [TiO₆ octahedron, angles 78 to 102°]", "Sn": "6 O (4 at 2.04 and 2 at 2.08 Å) [SnO₆ octahedron, angles 82 to 98°]", "O1": "1 Ti at 1.96 Å and 2 Sn at 2.04 Å", "O2": "2 Ti at 1.98 Å and 1 Sn at 2.08 Å"}, "shortest_distances_of_other_pairs_Å": {"Ti–Ti": 3.07, "Sn–Sn": 3.07, "Ti–Sn": 3.65}, "lowest_mixture_of_other_formulas": [{"formula": "SnO2", "space_group": "P4_2/mnm", "share_of_atoms": 0.5, "formation_energy_eV_per_atom": -1.869, "structure_is_from": "the Materials Project"}, {"formula": "TiO2", "space_group": "I4_1/amd", "share_of_atoms": 0.5, "formation_energy_eV_per_atom": -3.326, "structure_is_from": "the Materials Project"}], "energy_above_that_mixture_meV_per_atom": 25}, "notes_on_the_results": {"notes": ["Through its 6 O, Ti shares edges with 2 Ti, and corners with 8 Sn. Through its 6 O, Sn shares edges with 2 Sn, and corners with 8 Ti.", "The TiO₂ in the mixture lies 14 meV per atom below its usual form, which is in space group P4_2/mnm (COD 9001681).", "Another structure of this formula, one from the Materials Project in space group Cm, lies 9 meV per atom above the crystal.", "No moments survive from a start with parallel spins.", "The band gap is direct, at Γ."]}, "run_times": {"relaxation_and_ground_state": ["r²SCAN single point, 3 runs (6 atoms): from 4 s (90 k-points) to 7 s (128 k-points, spin-polarised) on 4 vCPUs (AMD EPYC), summing to 17 s.", "r²SCAN relaxation (6 atoms, 128 k-points, 6 steps): 8 s on 4 vCPUs (AMD EPYC).", "r²SCAN single point with band energies, 2 runs (6 atoms, 128 k-points): 4 s (bands at 4 k-points) and 5 s (bands at 154 k-points) on 4 vCPUs (AMD EPYC).", "r²SCAN+SOC single point with band energies (6 atoms, 90 k-points, bands at 10 k-points): 6 s on 4 vCPUs (AMD EPYC).", "Together these used 2.7 vCPU-minutes."]}}